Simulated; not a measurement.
{"formula": "GeAt4O12", "space_group": "P-1", "property": "point defect", "of": {"defect": "W on At's site", "site": ["At", "2i", 0.4894, 0.7794, 0.728]}, "method": {"name": "r²SCAN supercell at one k-point, searched from several starting structures in PBEsol, relaxed in VASP, given its energies by single points in our DFT code, corrected for its size, and set against HSE06's band edges", "program": "VASP 6.6.1 for the supercells' structures, with our DFT code for their energies, our DFT code for the band edges and the permittivity, and pydefect 0.10.1 for the correction", "known_error": "Twenty donors' levels were 0.15 eV from measured ones on average, but the seven deeper than 0.1 eV were 0.4 off and the worst 1.4; formation energies were 0.5 eV off for Schottky and Frenkel pairs, nearly all in halides, and a like calculation of neutral oxygen vacancies was 0.8 eV off. All those tests but the oxygen vacancies' had VASP's energies for the supercells, and not our DFT code's. The cells weren't relaxed again in our DFT code, which would usually change the energies only slightly. A capture's relaxation and emission peak are more sensitive to that."}, "notes": ["Where W has a partly filled d or f shell, its levels are less sure, since r²SCAN misplaces such a shell.", "Each charge's spin was chosen at a k-point that splits degenerate levels, and in PBEsol unless another came close there, so a higher one may be the true one. Only the nearest neighbours are listed, so longer bonds may be left out. HSE06 often makes so wide a gap too narrow, by a few tenths of an eV or, in the widest, by over 2 eV, so levels may lie further from one edge or both than is given, and one just inside the true gap may be missed. The edges' error also passes into the formation energies of charged states, and of those with a shallow or localised carrier.", "Spin–orbit coupling is left out, though it is strong in the 5d shell of W, so any level or spin that involves that shell is less sure.", "The remaining notes are on the crystal's structure and ground state.", "Nearly all the compounds of At from which the hull is built are copies of like elements' compounds, so a missing competing phase is likelier than usual.", "Spin–orbit coupling, left out unless a result names it, is strong in At. In our r²SCAN tests it raised four astatides' formation energies by 0.2 eV per At atom, lowered KAtF₄'s by as much, and narrowed the astatides' gaps by up to 0.9 eV.", "The gap in r²SCAN is typically 20 to 30% too narrow, by our tests.", "With spin–orbit coupling a gap in r²SCAN is usually too narrow, so it needn't be nearer the real one than the gap without."], "caution": "Some of these results are doubtful; see the notes after them.", "structure": {"cell": {"a": 5.065, "b": 6.019, "c": 8.132, "alpha": 88.39, "beta": 87.1, "gamma": 89.83}, "sites": [["Ge", "1a", 0, 0, 0], ["At", "2i", 0.0113, 0.7181, 0.3345], ["At", "2i", 0.4894, 0.7794, 0.728], ["O", "2i", 0.1593, 0.2391, 0.8773], ["O", "2i", 0.1894, 0.0426, 0.1934], ["O", "2i", 0.179, 0.5712, 0.6087], ["O", "2i", 0.2694, 0.1092, 0.5484], ["O", "2i", 0.2723, 0.8001, 0.9319], ["O", "2i", 0.3437, 0.4954, 0.2167]], "relaxed_in": "r²SCAN", "starting_structure": "a guess, made by putting other elements into another crystal's structure, with its cell estimated from like compounds, by learned potentials and a fit to DFT's volumes"}, "values": {"host_band_gap_eV": 3.3, "stable_charges": [1, -1], "transition_levels": [{"charges": "+1/-1", "above_valence_band_eV": 2.14, "below_conduction_band_eV": 1.17}], "formation_energy_with_fermi_level_at_valence_band_top_eV": {"+1": -1.24, "0": 1.19, "-1": 3.04}, "formation_energy_with_fermi_level_in_mid_gap_eV": 0.42, "growth_for_these_energies": {"chemical_potentials_from_elements_at_0_K_eV": {"W": -7.87, "At": 0.0}, "in_equilibrium_with": ["the phases into which the crystal would decompose, in its place", "elemental At", "solid At₂O₅ (structure by analogy)", "solid WO₃ from the Materials Project"]}, "capture_of_a_carrier": {"charge_before": -1, "captures": "hole", "zero_phonon_line_eV": 1.85, "relaxation_energy_eV": 0.82, "mean_phonon_energy_meV": 47, "huang_rhys_factor": 17.5, "classical_barrier_to_nonradiative_capture_eV": 0.33, "emission_peak_if_radiative_eV": 1.03, "emission_width_at_300_K_eV": 0.54}}, "ground_state": {"method": "r²SCAN", "program": "our DFT code", "energy_above_hull_meV_per_atom": 58, "magnetic_order": "none"}, "notes_on_the_results": {"notes": ["Charges from +1 to −1 were calculated, in a supercell of 68 atoms whose images lie 10.1 Å apart. There, at one mean-value k-point, away from Γ, VASP relaxed 13 defect structures with PBEsol, and then, with r²SCAN, the best at each charge that the defect held. A relaxation stops, often at its first step in the second functional, once it is predicted to gain under 4 meV more in the first or 8 meV in the second, and that gain is counted. One that runs out of steps may have up to 50 meV left. The size correction (after Kumagai and Oba) uses a static permittivity of 14 to 34 by axis. Of two sites it is on the one that is lowest at a charge of +1, by 0.67 eV in PBEsol. Its other charges were started only there, and on another site its levels may differ.", "Aligned by the mean electrostatic potential, HSE06's valence-band top lies 0.57 eV below r²SCAN's, and its conduction-band bottom 0.25 eV above r²SCAN's, whose gap is 2.48 eV with the supercell's settings. These values leave out spin–orbit coupling, which narrows the ground state's gap by 0.44 eV. Unless it is said below, a deep level stays put while those edges move, so its depth changes by that edge's shift.", "The formation energies and levels are from single points in our DFT code with r²SCAN, at the same k-point, on the structures that VASP relaxed: the perfect cell's and the defect's at charges of +1, 0 and −1. The elements' energies are our DFT code's too, as the chemical potentials are. The structures, the spins, the orbitals that decide which states count and the relaxation that follows a capture are VASP's. So are r²SCAN's own gap and band edges above, and the energy by which the perfect crystal traps a carrier, which therefore compares only roughly with the energies here.", "The level (+1/−1) takes more than one electron at once (negative U), and there the charge 0 lies 0.29 eV higher.", "At a charge of +1, it has 5 O at 1.74 to 2.15 Å, where At had 4 O at 1.91 to 2.28 Å. At a charge of −1, it has 5 O at 1.75 to 2.13 Å, where At had 4 O at 1.91 to 2.28 Å, and lies 0.3 Å off the site, and one O atom has moved 1.1 Å off its site.", "By these energies the crystal can't form from O₂ at 1000 K and 1 bar (−1.10 eV for O), so, of the growths that its competing phases allow, the one that needs the least of that gas is taken, whether or not it is the best. These energies put the crystal 58 meV per atom above its competing phases of other formulas, so it is taken as level with them, which narrows the chemical potentials' range or fixes them.", "At a charge of −1 the defect can capture a hole from the valence-band top, which frees 1.85 eV. The atoms then move, by 4.8 amu^½ Å in mass-weighted distance, and give 0.82 eV to phonons, so the emission peaks at 1.03 eV. Of that relaxation, 0.21 eV is the correction for the cell's size, mostly for the ions' polarisation beyond it. The motion and its forces are only those within the cell. By the forces that set off that motion, the phonons' mean energy is 47 meV, and so the Huang–Rhys factor is 17. That makes the band 0.46 eV wide at half its height in the cold, and 0.54 eV at 300 K. The two states' parabolas cross 0.33 eV up, which is the classical barrier to capture without light. Any error in HSE06's gap passes into these energies. This capture is at the level (0/−1), 1.85 eV above the valence-band top and 1.45 eV below the conduction-band bottom. That isn't among the levels above, since the state at a charge of 0 misses being stable by 0.29 eV where it comes nearest. In that state, with one unpaired electron and 54% of the atoms' spin on one At, it has 5 O at 1.75 to 2.09 Å, where At had 4 O at 1.91 to 2.28 Å, and one O atom has moved 0.7 Å off its site. Stiff modes rule the phonons' mean energy, so the Huang–Rhys factor is a lower bound. This isn't the light of a transition within W's own d or f shells, which wasn't calculated. The hole is taken from its band's edge, though by this method it first traps itself in this crystal, by 0.17 eV, which would lower the zero-phonon line by as much. In our tests in GaN, this method's emission peaks were 0.15 to 0.9 eV too low.", "With the Fermi level less than 1.24 eV above the valence-band top, or less than 0.26 eV below the conduction-band bottom, its energy is below zero, so it would form until it had pushed the Fermi level back. No growth is in equilibrium with so unstable a crystal. Its own atoms' chemical potentials are on average 0.06 eV higher than those that are used, and one element's may be many times that, which would shift the formation energies, but not the levels."]}, "run_times": {"this_property": ["Our DFT code, r²SCAN single point, 5 runs: from 19 s (17 atoms, 40 k-points) to 2.4 min (68 atoms, 1 k-point, spin-polarised) on 4 vCPUs (Intel Xeon), summing to 8.3 min.", "Our DFT code, HSE06 single point with band energies (17 atoms, 40 k-points, bands at 2 k-points): 2.3 min on 16 vCPUs (Intel Xeon).", "Our DFT code, r²SCAN single point with band energies (17 atoms, 80 k-points, bands at 4 k-points): 17 s on 16 vCPUs (Intel Xeon).", "Our DFT code, r²SCAN DFPT Γ-point phonons, permittivity and Born charges with their ground state (17 atoms, 72 k-points, 384-point k-mesh for the field's response in a reduced basis): 45 min on 16 vCPUs (Intel Xeon).", "pydefect, finite-size charge corrections, 13 runs: 2 to 4 s each on 4 vCPUs, summing to 35 s.", "Its runs, timed or not, include those on the perfect crystal, and any on an element, but not those behind its hull of competing phases."]}}